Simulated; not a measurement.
{"formula": "Mg30AlVO32", "space_group": "P4/mmm", "property": "refractive index and optical absorption", "method": {"name": "r²SCAN+U by independent particles, moved to HSE06's gap, without excitons, local fields, phonons or spin–orbit coupling", "program": "dft", "known_error": "We have no test on magnets, and in our tests on 54 other crystals with direct gaps over 1.2 eV, it missed the refractive index measured below the gap by 3% on average."}, "notes": ["In a magnet one shift for all transitions is crude, and those within an ion's own shell, which colour many such crystals, are missing.", "HSE06 can hold up moments and open a false gap in a compound that is really a metal, as many with one d electron or a mixed valence are.", "The onsets share the error of HSE06's gap. In our tests on seven magnetic oxides of Ti or V, HSE06's gap was 0.9 to 2.2 eV wider than the measured one.", "The remaining notes are on the crystal's structure and ground state.", "In our tests on oxides, the gap in r²SCAN with a U missed measured ones by 0.5 eV on average, and was about as often too wide as too narrow.", "r²SCAN+U can choose the wrong magnetic order, or give one to a crystal that really has none."], "caution": "Some of these results are doubtful; see the notes after them.", "values": {"refractive_index_at_long_wavelengths": 1.98, "electronic_permittivity": 3.94, "refractive_index_at_589_nm": 1.65, "refractive_index_at_589_nm_by_polarisation": {"across c": 1.66, "along c": 1.62}, "birefringence_at_long_wavelengths": 0.165, "birefringence_at_589_nm": 0.038, "abbe_number": null, "onset_of_direct_absorption_at_1_per_μm_eV": 0.87, "onset_above_band_gap_eV": 0.14, "onset_of_direct_absorption_at_10_per_μm_eV": 0.94, "direct_absorption_at_589_nm_per_μm": 1.5, "efficiency_of_an_ideal_solar_cell_0.5_μm_thick_by_direct_absorption_percent": 19.1}, "structure": {"cell": {"a": 8.39, "c": 8.509}, "sites": [["Mg", "1a", 0, 0, 0], ["Mg", "1b", 0, 0, 0.5], ["Mg", "2e", 0, 0.5, 0.5], ["Mg", "2f", 0, 0.5, 0], ["Mg", "4j", 0.2495, 0.2495, 0], ["Mg", "4k", 0.2504, 0.2504, 0.5], ["Mg", "8s", 0.2502, 0, 0.2506], ["Mg", "8t", 0.2512, 0.5, 0.2508], ["Al", "1c", 0.5, 0.5, 0], ["V", "1d", 0.5, 0.5, 0.5], ["O", "2g", 0, 0, 0.249], ["O", "2h", 0.5, 0.5, 0.2116], ["O", "4i", 0, 0.5, 0.247], ["O", "4l", 0.2511, 0, 0], ["O", "4m", 0.2493, 0, 0.5], ["O", "4n", 0.2577, 0.5, 0], ["O", "4o", 0.2424, 0.5, 0.5], ["O", "8r", 0.2502, 0.2502, 0.2495]], "relaxed_in": "r²SCAN+U (U = 1 eV on V)", "starting_structure": "a calculated one from the Materials Project"}, "ground_state": {"method": "r²SCAN+U", "program": "dft", "energy_above_hull_meV_per_atom": 54, "magnetic_order": "antiferromagnetic"}, "notes_on_the_results": {"notes": ["Every transition is moved up by 0.35 eV, which makes the least direct gap 0.87 eV, as in HSE06. The band gap in HSE06 is 0.73 eV, and without phonons nothing is absorbed between the two. The calculated cell, of 128 atoms, is nearly 64 copies of a smaller one, whose bands it folds together, so the least direct gap here may be an indirect gap of that smaller cell.", "The transition across r²SCAN+U's least direct gap is weak: its Kane energy 2|p|²/m is 0.23 eV, as a mean over polarisations (0.00 across c and 0.68 along c). No transition at that point up to 3.0 eV higher has a mean Kane energy of 1 eV. But absorption is strong just above that gap, so the transition across the least direct gap doesn't describe the edge.", "Up to 8 eV, the mean ε₂, smoothed by 0.1 eV, has peaks of 3.0 at 1.0 eV and 0.21 at 5.1 eV.", "Light of 589 nm lies above the direct gap, so the index there is the real part of a complex one, which we haven't tested and which can change fast with the wavelength. The mean index rises by 0.0763 from 656 to 486 nm, for an Abbe number of 8.5, which doesn't count, since the crystal absorbs at or near those wavelengths.", "Sunlight (AM1.5G) offers 58.8 mA/cm² above the band gap of 0.73 eV, of which a film 500 nm thick on a mirror, with no reflection at its front, absorbs 46.3 by direct transitions. With only the radiative loss of a perfect absorber with that gap, a film's efficiency would be 19.1%.", "The remaining notes are on the crystal's structure and ground state.", "The lowest calculated mixture of competing phases rests on the fitted energy of V, with which that metal's compounds are usually off by 0.1 eV for each of its atoms, and seldom by over 0.3. Alloys and other metal-rich compounds of V are left out in r²SCAN+U, and one of them might lower the mixture."]}, "run_times": {"this_property": ["HSE06 single point with band energies, 2 runs (128 atoms, 4 k-points, bands at 2 k-points, spin-polarised): 3.7 to 3.9 min each on 32 vCPUs (Intel Xeon).", "PBEsol+U single point, 2 runs (128 atoms, 4 k-points, spin-polarised): 11 to 18 s each on 16 vCPUs.", "PBEsol+U search for the lowest filling of the orbitals (128 atoms, 4 k-points, spin-polarised, light settings): 44 s on 16 vCPUs (Intel Xeon).", "r²SCAN+U single point with independent-particle optics (128 atoms, 144 k-points, 36-point k-mesh for the optics, 815 bands, k·p interpolation between the k-points, spin-polarised): 6.3 min on 16 vCPUs (AMD EPYC).", "r²SCAN+U single point with independent-particle optics (128 atoms, 144 k-points, 1 k-point for the optics, 161 empty bands, spin-polarised): 6.9 min on 32 vCPUs (Intel Xeon).", "Together these used 9.7 vCPU-hours."]}}